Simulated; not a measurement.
{"material": "amorphous SiO₂/largely crystalline HfO₂ with an oxide layer of 75% Ca and 25% V", "family": "dipole layers between amorphous silica and largely crystalline hafnia", "design": {"dopant": "Ca", "codopant": "V", "share": 25}, "added_cations_1e14_per_cm2": {"Ca": 5.44, "V": 1.81}, "method": "Learned potentials made this structure. NEP89 quenched the two films, and PET-MAD relaxed them, and then, with every mass set to 25 u, melted the middle of the stack at 5000 K, held it at 3200 K for 4.5 ps, cooled it to 1400 K in 9 ps and then to 100 K, and relaxed it. r²SCAN at 500 eV (PAW, Γ point, dipole correction) then relaxed it for up to 12 steps, towards 0.12 eV/Å. Atoms tagged 0 stayed where the potentials put them, and those tagged 2 moved as one body. The undoped stacks' and crystalline oxides' values were calculated beforehand in the DFT code, with the same PAW files. A threshold shift is the vacuum step of a blank, which is the same stack with a layer of HfO₂, less this stack's.", "check_against_measurements": "This method missed its check: for six elements, differences between mean shifts were 0.32 V off, where 0.25 was allowed and predicting no change gives 0.44. That supports a large change's direction, and not its size. The other quantities are unchecked. No measured shift was compared for Ca. No measured shift was compared for V.", "limits": "There is no silicon channel, gate metal or fixed charge, and the layer was put at the interface by hand. The potentials have no explicit long-range electrostatics. PET-MAD's energies favour large dipoles more than r²SCAN's do, so it probably exaggerates differences between layers. The slab's free faces can set its gap. The melt's height is fixed by an assumed volume for each oxide, which the added thickness mostly repeats.", "note": "This is one small glass. Its step scatters from glass to glass by 0.6 to 1.2 V, depending on the layer, so only the mean of many is a prediction. A state's shares are as the DFT code divides it among the atoms, and another division would give other shares.", "zero_of_the_shifts": "The blank only adds HfO₂ to HfO₂, which should shift nothing, yet its vacuum step lies 0.26 ± 0.05 V from that of the stack with no layer, for an unknown cause. So the zero of these shifts is unsure by about that much, and those from the blank were mostly more negative than the measured ones.", "threshold_shift_of_all_cells_V": {"mean": -0.585, "standard_error": 0.078, "cells": 127, "mean_from_the_stack_with_no_layer": -0.326}, "r2SCAN": {"vacuum_step_hafnia_less_silica_eV": -1.072, "slab_gap_eV": 2.779, "highest_filled_state_shares": {"O": 0.94, "Si": 0.03, "Hf": 0.0, "Ca": 0.03, "V": 0.0}, "lowest_empty_state_shares": {"O": 0.29, "Si": 0.01, "Hf": 0.01, "Ca": 0.01, "V": 0.68}, "threshold_shift_V": -0.824, "largest_force_left_eV_per_angstrom": 1.022, "dopants": {"Ca": {"effective_coordination_number": 4.5, "oxygen_bond_angstrom": 2.32, "share_of_its_oxygens_on_Si": 0.64, "share_of_its_oxygens_on_Hf": 0.32}, "V": {"effective_coordination_number": 3.87, "oxygen_bond_angstrom": 1.702, "share_of_its_oxygens_on_Si": 0.25, "share_of_its_oxygens_on_Hf": 0.5}}, "Si_O_Si_bridges": 40, "oxygens_on_one_Si": 16, "O_O_bonds": 0}, "structure_from_the_learned_potentials": {"cell_angstrom": [10.5, 10.5, 29.0], "elements": "O O O O Si Si O Si Si Si Si O O Si O O O O Si O O O Si O O O Si Si O Si Si Si Si O O O O Si O O O Si O Si O O O O Si O O O O O O Si Si O Si O O O O O Si O O O O Si O O Hf O O O O O O O O O O O O O O Hf O Hf O Hf O O Hf O O O O O Hf Hf O Hf O O O O O Hf O Hf Hf Hf O Hf O Hf O Hf O O O O O O Hf Hf Hf O Hf O O O Hf Hf Hf O O O O Hf Hf O O Ca O V O O O O O Ca Ca O Ca V O O O Ca Ca", "tags": "1110011010111111010010010010010001010111011110111000001101001110101001011121111211222112221122121211212122222221122212121212111222121121211211121111111111111111111", "positions_angstrom": [[1.477, 4.796, 11.479], [0.26, 8.613, 12.161], [0.238, 4.909, 14.178], [1.158, 9.436, 7.342], [10.282, 9.322, 8.148], [7.658, 6.176, 12.128], [10.242, 0.746, 15.157], [3.871, 9.848, 6.656], [1.502, 5.035, 13.156], [7.702, 5.45, 6.608], [3.423, 0.355, 9.477], [4.498, 7.214, 11.033], [0.537, 6.739, 10.079], [5.428, 9.001, 16.427], [4.37, 10.05, 10.585], [8.861, 10.316, 12.452], [6.388, 6.367, 6.408], [6.238, 0.124, 12.582], [8.786, 3.986, 9.001], [4.925, 8.612, 6.486], [10.274, 4.421, 9.402], [4.45, 1.598, 8.978], [5.206, 7.167, 7.169], [8.411, 7.603, 12.074], [5.641, 7.363, 8.734], [8.546, 9.056, 5.568], [3.733, 8.671, 11.246], [4.771, 2.083, 7.464], [7.656, 3.997, 5.873], [1.088, 5.198, 9.96], [1.164, 9.407, 5.73], [3.706, 4.853, 8.064], [9.131, 0.048, 5.971], [4.778, 4.999, 9.332], [3.899, 6.18, 7.129], [7.999, 3.348, 10.278], [9.299, 10.493, 7.601], [8.701, 3.287, 11.809], [5.135, 0.085, 16.007], [6.716, 6.202, 13.459], [9.624, 7.906, 7.688], [9.255, 8.772, 12.844], [5.009, 4.453, 14.471], [7.603, 0.684, 13.167], [4.553, 2.406, 12.687], [0.422, 7.996, 5.322], [2.094, 0.938, 10.031], [6.741, 6.002, 10.805], [5.416, 6.37, 9.979], [3.931, 3.467, 7.233], [6.352, 2.299, 7.332], [4.395, 0.877, 6.421], [0.125, 0.099, 5.265], [2.744, 9.601, 5.471], [7.85, 3.984, 14.892], [4.023, 3.23, 13.917], [9.46, 7.758, 6.052], [9.268, 8.59, 14.437], [7.792, 2.586, 6.679], [8.871, 6.288, 5.832], [8.584, 4.868, 12.24], [7.645, 2.244, 12.544], [5.01, 8.217, 15.132], [8.246, 1.367, 5.689], [4.765, 1.572, 16.477], [8.867, 2.793, 7.89], [10.134, 2.698, 11.892], [2.251, 5.004, 8.763], [7.91, 5.144, 8.213], [0.762, 8.211, 10.657], [3.472, 9.816, 8.244], [10.445, 9.313, 9.749], [1.956, 2.563, 18.238], [6.69, 5.946, 16.252], [1.618, 9.508, 23.733], [3.589, 6.092, 19.872], [1.318, 7.999, 19.114], [8.658, 0.999, 17.788], [1.998, 7.128, 16.824], [6.861, 6.01, 23.735], [5.868, 9.844, 19.709], [3.267, 9.591, 20.091], [1.933, 7.757, 21.916], [9.676, 9.513, 23.683], [9.672, 6.017, 23.69], [9.144, 9.463, 19.945], [1.476, 2.372, 16.249], [5.713, 0.76, 23.304], [4.463, 4.267, 21.723], [8.305, 6.013, 22.214], [5.762, 2.296, 19.675], [4.814, 8.165, 19.611], [4.463, 0.76, 21.718], [7.188, 4.262, 21.92], [7.546, 6.016, 18.124], [7.188, 0.761, 21.919], [9.308, 6.894, 17.838], [4.419, 6.02, 23.681], [8.553, 5.908, 20.081], [1.141, 0.483, 18.467], [5.717, 4.261, 23.307], [4.475, 0.7, 19.664], [7.187, 7.762, 21.922], [4.577, 4.126, 19.614], [1.936, 0.76, 21.916], [9.715, 0.761, 21.729], [9.675, 2.511, 23.684], [6.862, 9.512, 23.735], [1.933, 4.264, 21.91], [3.051, 9.509, 22.199], [4.42, 9.512, 23.673], [9.855, 0.794, 19.472], [1.738, 9.161, 17.526], [0.47, 0.759, 23.31], [9.714, 4.264, 21.73], [5.712, 7.761, 23.308], [3.975, 2.185, 15.198], [0.471, 4.26, 23.311], [0.525, 2.562, 19.69], [0.468, 7.758, 23.314], [1.935, 1.102, 13.567], [1.617, 6.006, 23.734], [7.042, 9.005, 16.757], [1.618, 2.513, 23.727], [6.348, 7.153, 19.09], [3.219, 2.51, 20.067], [7.288, 2.622, 18.378], [3.053, 6.011, 22.202], [8.303, 9.512, 22.212], [4.42, 2.512, 23.672], [9.919, 4.26, 19.553], [6.862, 2.511, 23.731], [3.768, 1.401, 17.765], [6.277, 4.478, 18.688], [8.305, 2.511, 22.21], [9.933, 7.585, 19.601], [3.052, 2.513, 22.197], [4.336, 8.716, 17.672], [8.545, 2.469, 20.055], [9.715, 7.758, 21.729], [0.642, 5.815, 19.945], [2.017, 5.954, 18.435], [8.706, 9.978, 16.134], [4.462, 7.76, 21.72], [6.09, 2.376, 16.81], [4.198, 6.877, 13.714], [2.281, 10.114, 15.753], [1.4, 0.968, 15.149], [10.403, 9.12, 16.879], [0.777, 4.347, 17.876], [8.652, 4.084, 17.884], [2.628, 3.961, 13.671], [7.728, 0.585, 14.754], [4.311, 0.068, 13.818], [5.781, 1.735, 11.078], [2.031, 6.53, 13.434], [10.032, 3.593, 15.829], [6.64, 5.052, 14.84], [3.578, 8.83, 12.789], [3.271, 4.234, 18.102], [2.315, 8.529, 10.482], [0.655, 0.845, 11.679], [0.522, 7.124, 15.088]]}, "structure_after_r2SCAN": {"cell_angstrom": [10.5, 10.5, 29.0], "elements": "O O O O Si Si O Si Si Si Si O O Si O O O O Si O O O Si O O O Si Si O Si Si Si Si O O O O Si O O O Si O Si O O O O Si O O O O O O Si Si O Si O O O O O Si O O O O Si O O Hf O O O O O O O O O O O O O O Hf O Hf O Hf O O Hf O O O O O Hf Hf O Hf O O O O O Hf O Hf Hf Hf O Hf O Hf O Hf O O O O O O Hf Hf Hf O Hf O O O Hf Hf Hf O O O O Hf Hf O O Ca O V O O O O O Ca Ca O Ca V O O O Ca Ca", "tags": "1110011010111111010010010010010001010111011110111000001101001110101001011121111211222112221122121211212122222221122212121212111222121121211211121111111111111111111", "positions_angstrom": [[1.563, 4.781, 11.458], [0.379, 8.65, 12.107], [0.317, 4.642, 14.102], [1.158, 9.436, 7.342], [10.282, 9.322, 8.148], [7.774, 6.169, 12.004], [10.612, 0.757, 14.804], [3.871, 9.848, 6.656], [1.571, 4.978, 13.13], [7.702, 5.45, 6.608], [3.498, 0.309, 9.512], [4.576, 7.136, 11.047], [0.517, 6.707, 10.086], [5.838, 9.037, 16.194], [4.428, 9.958, 10.594], [8.912, 10.279, 12.36], [6.388, 6.367, 6.408], [6.316, 0.356, 12.549], [8.786, 3.986, 9.001], [4.925, 8.612, 6.486], [10.277, 4.411, 9.401], [4.45, 1.598, 8.978], [5.206, 7.167, 7.169], [8.524, 7.6, 11.987], [5.641, 7.363, 8.734], [8.546, 9.056, 5.568], [3.772, 8.566, 11.226], [4.771, 2.083, 7.464], [7.656, 3.997, 5.873], [1.099, 5.181, 9.961], [1.164, 9.407, 5.73], [3.706, 4.853, 8.064], [9.131, 0.048, 5.971], [4.816, 4.974, 9.302], [3.899, 6.18, 7.129], [8.022, 3.332, 10.281], [9.299, 10.493, 7.601], [8.871, 3.317, 11.748], [5.536, 0.121, 15.822], [6.813, 6.179, 13.313], [9.624, 7.906, 7.688], [9.369, 8.754, 12.762], [5.085, 4.706, 14.745], [7.756, 0.747, 13.103], [5.061, 3.226, 12.527], [0.422, 7.996, 5.322], [2.17, 0.862, 10.1], [6.864, 5.988, 10.684], [5.472, 6.333, 9.96], [3.931, 3.467, 7.233], [6.352, 2.299, 7.332], [4.395, 0.877, 6.421], [0.125, 0.099, 5.265], [2.744, 9.601, 5.471], [7.916, 4.03, 14.76], [4.335, 3.504, 13.861], [9.46, 7.758, 6.052], [9.418, 8.565, 14.355], [7.792, 2.586, 6.679], [8.871, 6.288, 5.832], [8.774, 4.912, 12.115], [7.88, 2.305, 12.564], [5.372, 8.334, 14.853], [8.246, 1.367, 5.689], [5.218, 1.636, 16.212], [8.867, 2.793, 7.89], [10.291, 2.691, 11.721], [2.251, 5.004, 8.763], [7.91, 5.144, 8.213], [0.83, 8.182, 10.61], [3.472, 9.816, 8.244], [10.496, 9.3, 9.736], [2.433, 2.644, 17.976], [7.133, 6.208, 16.083], [2.163, 9.575, 23.47], [4.093, 6.156, 19.616], [1.836, 8.058, 18.831], [9.166, 1.086, 17.51], [2.447, 7.16, 16.509], [7.405, 6.077, 23.473], [6.35, 9.926, 19.327], [3.787, 9.669, 19.846], [2.477, 7.825, 21.654], [10.221, 9.58, 23.421], [10.217, 6.084, 23.428], [9.662, 9.521, 19.672], [1.812, 2.391, 16.009], [6.258, 0.827, 23.042], [5.008, 4.334, 21.46], [8.85, 6.08, 21.951], [6.254, 2.376, 19.47], [5.315, 8.224, 19.356], [5.008, 0.827, 21.455], [7.733, 4.329, 21.657], [8.041, 6.071, 17.913], [7.732, 0.828, 21.657], [9.828, 6.925, 17.552], [4.964, 6.087, 23.418], [9.087, 5.976, 19.817], [1.633, 0.518, 18.209], [6.262, 4.329, 23.045], [4.966, 0.78, 19.4], [7.732, 7.829, 21.66], [5.064, 4.201, 19.356], [2.481, 0.827, 21.653], [10.26, 0.828, 21.467], [10.219, 2.578, 23.422], [7.406, 9.579, 23.473], [2.478, 4.331, 21.648], [3.596, 9.576, 21.937], [4.964, 9.58, 23.41], [10.368, 0.856, 19.218], [2.206, 9.204, 17.228], [1.015, 0.827, 23.048], [10.259, 4.331, 21.468], [6.257, 7.828, 23.046], [4.432, 2.226, 14.909], [1.016, 4.328, 23.049], [1.034, 2.609, 19.443], [1.013, 7.826, 23.052], [2.349, 1.216, 13.341], [2.162, 6.073, 23.471], [7.432, 9.027, 16.568], [2.162, 2.58, 23.464], [6.859, 7.188, 18.932], [3.709, 2.592, 19.8], [7.759, 2.686, 18.168], [3.598, 6.078, 21.94], [8.848, 9.579, 21.949], [4.965, 2.579, 23.409], [10.444, 4.319, 19.293], [7.406, 2.578, 23.469], [4.215, 1.492, 17.505], [6.761, 4.536, 18.418], [8.85, 2.578, 21.948], [10.456, 7.645, 19.337], [3.597, 2.58, 21.935], [4.74, 8.677, 17.415], [9.061, 2.527, 19.797], [10.26, 7.825, 21.467], [1.162, 5.898, 19.692], [2.524, 6.011, 18.166], [9.091, 10.002, 15.957], [5.007, 7.827, 21.457], [6.553, 2.398, 16.607], [4.014, 6.883, 13.991], [2.74, 10.217, 15.488], [1.786, 1.033, 14.897], [10.855, 9.163, 16.617], [1.293, 4.418, 17.67], [9.134, 4.13, 17.639], [2.85, 4.068, 13.66], [8.035, 0.656, 14.674], [4.51, -0.13, 13.758], [5.944, 2.046, 11.036], [1.894, 6.519, 13.476], [10.07, 3.205, 15.524], [6.8, 5.198, 14.778], [3.543, 8.728, 12.765], [3.776, 4.299, 17.829], [2.396, 8.396, 10.391], [0.741, 0.787, 11.696], [0.472, 6.942, 15.249]]}, "run_times": ["melt and quench of 2 cells with the learned potential PET-MAD, 64 runs (163 atoms): 2,409 to 5,309 s each on 4 vCPUs (AMD EPYC, Intel Xeon).", "r²SCAN relaxation, 127 runs (163 atoms): 123 to 1,104 s each on 16 vCPUs (AMD EPYC, Intel Xeon).", "HSE06 single point, 4 runs (163 atoms): 705 to 958 s each on 16 vCPUs (AMD EPYC, Intel Xeon)."]}